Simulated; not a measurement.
{"step": "SiHCH3* → CH3* + SiH*", "face": "NiSi₂(111)", "about": "Part of a network of reactions for the thermal atomic layer deposition of NiSi2 on itself. The slab was cut from the crystal at rev-vdW-DF2's lattice (a = 5.437 Å), and is 10.9 Å thick, with its lowest 50% of atoms held and Si outermost. In rev-vdW-DF2 it had the lowest surface energy of 18 endings of 9 low-index faces that aren't polar, each in its smallest cell, at chemical potentials midway between those of the film's equilibria with its two neighbouring solids. In rev-vdW-DF2's tests of this slab with Cl, CO and an adatom, a finer k-mesh than the energies' moved an energy of adsorption by up to 0.02 eV (2.5%), a wider cell (where the site was the same) by 0.009 eV (1.1%), and more held layers by 0.01 eV (1.2%), where the percentages are of those energies' mean size.", "method": "Plane-wave PAW DFT in our DFT code. rev-vdW-DF2 made the structures and vibrations, from starts that learned potentials proposed, and r²SCAN+rVV10, optB88-vdW and RPBE are single points on those structures. optB88-vdW is close kin to rev-vdW-DF2, so their agreement shows little, and RPBE has no dispersion, so it binds large fragments too weakly. A star marks what is adsorbed. Each fragment is alone in its cell on a clean face, where a film that grows is crowded and rough. Energies are electronic, with no zero-point energy unless they say so. The slab is Ni36Si72, with its lowest 54 atoms held, in a cell of 1.15 nm² by 27.5 Å, with a dipole correction. Its k-mesh is 2×2 shifted for structures and 3×3 shifted for energies, which are extrapolated from a Gaussian smearing of 0.2 eV. Each energy had a search for lower electronic states. rev-vdW-DF2's also tested for a magnet, and the other methods have spin only where it found one. Wavenumbers are with the slab held still, so by the reduced mass the stretch of a bond to one of its atoms is too low, by up to about half where that atom is much the lighter. Reactants and products are each at their lowest found, and apart, from runs that aren't among those timed here. Atoms count as bonded within 1.22 times the sum of their covalent radii plus 0.1 Å, and hollows of different stacking aren't told apart.", "search": "The learned potential PET-MAD began 18 scans and 40 guesses with the bonds half made, and refined the lowest, which it also tried at 24 other places. Another learned potential climbed from 32 copies of the lowest tops. DFT tried 1 of the lowest paths, and a lower one may exist. Moves between sites and conformers are taken to be faster than the step. One calculator jumped between all these structures, which is the likely cause of any warning on its trajectory's energy.", "known_errors": ["Against 15 barriers of small molecules on Ru, Rh, Ir and NiAl, derived from measurements (three are those of functionals that match molecular beams, one of them RPBE), the mean absolute error was 0.41 eV (46% of the mean size) in rev-vdW-DF2, 0.50 (55%) in r²SCAN+rVV10, 0.35 (39%) in optB88-vdW and 0.16 (18%) in RPBE. On average rev-vdW-DF2 put the 7 from the gas 0.56 eV (77%) too low, the 5 splittings on the surface 0.29 eV (31%) too low and the 3 recombinations 0.28 eV (22%) too high. In rev-vdW-DF2, 29 differences between them of over 0.2 eV (0.87 on average) were 58% off, and 86% had the right sign. So rev-vdW-DF2 missed our pass mark (0.2 eV and 25%, with differences under 50% off and 85% right in sign). RPBE met it. Trends between faces are barely tested. No measured case had a halogen, a precursor or a large ligand, or was on Mo or a silicide.", "A random 162 steps were searched again on PET-MAD alone, about three times as hard and from another seed. In rev-vdW-DF2 its top was over 0.1 eV lower (about 14% of a typical barrier) in 24, and that much higher in 11. Only 10 of the lower ones were converged saddles that lead to the products, and those were at most 0.5 eV lower.", "As a test of the program alone, VASP made r²SCAN+rVV10 single points on the same structures for 1099 steps of smaller fragments without spin. Its barriers differed from our DFT code's by a mean 0.004 eV (0.6% of their mean size), and by at most 0.03."], "outcome": "The top is a saddle that was converged on DFT's forces, with a negative curvature along its mode. DFT relaxations from its two sides gave the structures before and after it. Those could stop at 0.05 eV/Å, so either may be a shelf and no true minimum.", "top_above_the_reactants_eV": {"rev-vdW-DF2": 1.3, "r²SCAN+rVV10": 1.35, "optB88-vdW": 1.33, "RPBE": 1.35, "range": "0.05 eV, 4% of their mean size (0.05 eV without RPBE)"}, "reaction_energy_eV": {"rev-vdW-DF2": -0.24, "r²SCAN+rVV10": -0.27, "optB88-vdW": -0.26, "RPBE": -0.2, "range": "0.07 eV, 29% of their mean size (0.03 eV without RPBE)", "signs": "agree"}, "rates": {"about": "By transition-state theory, at kT/h over the highest in free energy of the top and the two sides, with no tunnelling, diffusion or count of equivalent paths. Where two fragments meet, a constant is per site, and is to be multiplied by both coverages. The adsorbate's atoms vibrate harmonically on a rigid slab, with imaginary modes and those under 50 cm⁻¹ raised to that, which understates the entropy of what is loosely bound.", "°C": [200, 300, 400], "forward": {"rev-vdW-DF2_zero_point_change_to_the_top_eV": -0.05, "rev-vdW-DF2_prefactor_over_the_top_at_300_°C_per_s": "2.2e+12", "log10_rate_constant_per_s": {"rev-vdW-DF2": [-1.0, 1.4, 3.0], "r²SCAN+rVV10": [-1.5, 0.9, 2.7], "optB88-vdW": [-1.3, 1.1, 2.8], "RPBE": [-1.5, 0.9, 2.7], "range": [0.5, 0.5, 0.3], "range_without_RPBE": [0.5, 0.5, 0.3]}}, "backward": {"rev-vdW-DF2_zero_point_change_to_the_top_eV": -0.02, "rev-vdW-DF2_prefactor_over_the_top_at_300_°C_per_s": "5.1e+12", "log10_rate_constant_per_s": {"rev-vdW-DF2": [-3.5, -0.6, 1.4], "r²SCAN+rVV10": [-4.3, -1.3, 0.8], "optB88-vdW": [-4.1, -1.1, 1.0], "RPBE": [-3.6, -0.7, 1.3], "range": [0.8, 0.7, 0.6], "range_without_RPBE": [0.8, 0.7, 0.6]}}}, "in_rev-vdW-DF2": {"apart": {"SiHCH3*": "Si to 1 Ni and 2 Si", "CH3*": "C to 1 Si", "SiH*": "Si to 1 Ni and 2 Si"}, "along_the_path": {"before": {"eV_against_the_top_on_the_structures_mesh": -1.3, "parting_C1–Si5_Å": 1.88, "bonded": "Si to 1 Ni and 2 Si"}, "top": {"eV_against_the_top_on_the_structures_mesh": 0.0, "parting_C1–Si5_Å": 2.21, "bonded": "C to 1 Si; Si to 1 Ni and 3 Si"}, "after": {"eV_against_the_top_on_the_structures_mesh": -1.29, "parting_C1–Si5_Å": 3.61, "bonded": "C to 1 Si; Si to 1 Ni and 2 Si"}}, "at_the_top": {"bonds_to_the_slab_Å": {"C1–Si(s)": [2.21], "Si5–Ni(s)": [2.25], "Si5–Si(s)": [2.47, 2.47, 2.7]}, "own_bonds_Å": {"C1–H2": 1.1, "C1–H3": 1.1, "C1–H4": 1.1, "C1–Si5": 2.21, "Si5–H6": 1.49}, "bader_charge_e": -0.03, "bader_charges_e": {"C1": -0.7, "H2": 0.05, "H3": 0.05, "H4": 0.07, "Si5": 1.08, "H6": -0.59}, "work_function_eV": {"clean": 4.74, "with_it": 4.27}, "d_band_centre_of_the_bonded_atoms_when_clean_eV": -2.67, "largest_move_of_a_slab_atom_Å": 0.18, "wavenumbers_cm-1": "330i 83 154 157 200 297 358 438 583 672 708 1191 1362 1373 2098 2909 2955 3019", "structure_Å": "C1 0.00 0.00 2.18; H2 0.26 0.90 2.76; H3 -0.65 -0.68 2.75; H4 0.96 -0.54 2.09; Si5 -1.77 1.02 1.34; H6 -2.22 1.28 2.74; Si(s) 0.25 -0.15 0.00; Ni(s) -1.62 0.93 -0.90; Si(s) -3.55 -0.18 0.12; Si(s) -1.63 3.16 0.12"}}, "run_times": ["a search for a fragment's poses with the learned potential PET-MAD (114 atoms): 206 s on 16 vCPUs (Intel Xeon).", "a search for a step's saddles with the learned potential PET-MAD (114 atoms): 1,478 s on 16 vCPUs (AMD EPYC).", "rev-vdW-DF2 search for a saddle and its ends in our DFT code, with the learned potential PET-MAD choosing the steps (114 atoms): 429 s on 16 vCPUs (AMD EPYC).", "rev-vdW-DF2 relaxation of a slab in our DFT code (108 atoms): 33 s on 16 vCPUs (AMD EPYC).", "rev-vdW-DF2 single point on a slab in our DFT code, with a search for lower electronic states, 3 runs (108 to 114 atoms): 26 to 354 s each on 16 vCPUs (AMD EPYC).", "r²SCAN+rVV10 single point on a slab in our DFT code, with a search for lower electronic states, 2 runs (108 to 114 atoms): 128 to 238 s each on 16 vCPUs (AMD EPYC).", "optB88-vdW single point on a slab in our DFT code, with a search for lower electronic states, 2 runs (108 to 114 atoms): 47 to 67 s each on 16 vCPUs (AMD EPYC).", "RPBE single point on a slab in our DFT code, with a search for lower electronic states, 2 runs (108 to 114 atoms): 42 to 45 s each on 16 vCPUs (AMD EPYC).", "searches for saddles and their ends with a learned potential, and not DFT (114 atoms): 25 s on one shared H100.", "rev-vdW-DF2 force constants of an adsorbate by finite differences in our DFT code (114 atoms): 778 s on 16 vCPUs (AMD EPYC)."]}